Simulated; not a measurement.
{"formula": "Zr2TiAg", "space_group": "P4/mmm", "property": "electric field gradients and quadrupole couplings", "method": {"name": "r²SCAN", "program": "dft", "known_error": "In our tests on 74 crystals, 83 quadrupole couplings of various elements lay typically 10% from the measured ones, and within 25% four times in five, though small ones can be far off."}, "notes": ["The gradients are for atoms at rest. Vzz is the tensor's principal value of largest size. A coupling is the size of eQVzz/h, for the isotope's tabulated quadrupole moment Q (Stone, IAEA, INDC(NDS)-0833, 2021)."], "caution": "Some of these results are doubtful; see the notes after them.", "values": {"sites": {"Zr": {"Vzz_1e21_V_per_m2": -0.81, "asymmetry": 0.0, "isotope": "91Zr", "quadrupole_coupling_size_MHz": 3.45, "highest_NQR_line_MHz": 1.03}, "Ti": {"Vzz_1e21_V_per_m2": 0.35, "asymmetry": 0.0, "Vzz_axis": "along c", "isotope": "49Ti", "quadrupole_coupling_size_MHz": 2.09, "highest_NQR_line_MHz": 0.447}, "Ag": {"Vzz_1e21_V_per_m2": -4.21, "asymmetry": 0.0}}}, "structure": {"cell": {"a": 3.105, "c": 8.33}, "sites": [["Zr", "2g", 0, 0, 0.2456], ["Ti", "1c", 0.5, 0.5, 0], ["Ag", "1d", 0.5, 0.5, 0.5]], "relaxed_in": "r²SCAN", "starting_structure": "a calculated one from the Alexandria database"}, "ground_state": {"method": "r²SCAN", "program": "dft", "energy_above_hull_meV_per_atom": 24, "magnetic_order": "none"}, "notes_on_the_results": {"notes": ["At Zr and Ag, a coarser mesh of k-points may change the gradient by up to a quarter, or by 0.04 × 10²¹ V/m² where it is small."]}, "run_times": {"this_property": ["r²SCAN single point with electric field gradients (4 atoms, 12,168 k-points): 16 s on 16 vCPUs (AMD EPYC).", "r²SCAN single point with electric field gradients (4 atoms, 4,732 k-points): 20 s on 4 vCPUs (AMD EPYC).", "Together these used 5.6 vCPU-minutes."]}}